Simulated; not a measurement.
{"formula": "LaAuSb2", "space_group": "P4/nmm", "property": "sound speeds, the Debye temperature, and rough estimates of the thermal conductivity", "method": {"name": "Christoffel's equation for sound, starting from the crystal as relaxed in PBE", "program": "dft", "run_in": "PBE", "by_quantity": ["Debye temperature, longitudinal speed of sound, transverse speed of sound: PBE, from the elastic constants"], "in_general": "The elastic constants, from strained cells in the ground state's own method, give the speeds and the Debye temperature. Cahill's model gives the conductivity of a glass, and Slack's formula a rough one for the crystal, with no scattering calculated and the anharmonicity guessed from Poisson's ratio. In our test on 51 measured crystals, with r²SCAN's elastic constants, Slack's was typically off by a factor of 2.6, either way. The ground state's own program gives the stresses. Our own scripts fit the elastic constants to them, and apply the published formulas."}, "caution": "Some of these results are doubtful; see the notes after them.", "values": {"longitudinal_sound_speed_of_a_polycrystal_in_km/s": 3.34, "shear_sound_speed_of_a_polycrystal_in_km/s": 1.73, "Debye_mean_of_the_sound_speeds_in_km/s": 1.92, "highest_sound_speed_in_any_direction_in_km/s": 3.55, "lowest_sound_speed_in_any_direction_in_km/s": 1.53, "acoustic_impedance_of_a_polycrystal_in_MRayl": 30.2, "Debye_temperature_from_the_elastic_constants_in_K": 192, "least_lattice_thermal_conductivity_at_300_K_by_Cahill's_model_in_W/(m_K)": 0.41, "lattice_thermal_conductivity_at_300_K_by_Slack's_formula_in_W/(m_K)": null}, "structure": {"origin_choice": 2, "cell": {"a": 4.495, "c": 10.531}, "sites": [["La", "2c", 0.25, 0.25, 0.2528], ["Au", "2a", 0.75, 0.25, 0], ["Sb", "2b", 0.75, 0.25, 0.5], ["Sb", "2c", 0.25, 0.25, 0.8277]], "relaxed_in": "PBE", "starting_structure": "a measured one from the Crystallography Open Database"}, "notes_on_the_results": {"notes": ["Sound, from the elastic constants by the DFT code's PBE: in a polycrystal 3.34 km/s lengthwise and 1.73 in shear, from a bulk modulus of 65.1 GPa, a shear modulus of 27.0 GPa and a density of 9.05 g/cm³. Its acoustic impedance is 30.2 MRayl.", "The three waves' speeds in km/s are 3.44, 2.03 and 1.70 along a; 2.99, 1.70 and 1.70 along c. Over all directions they range from 1.53 to 3.55.", "Debye temperature: 192 K, from a mean speed of 1.92 km/s, which is over the single crystal's directions and weights the slowest waves most.", "Cahill's model gives 0.41 W/(m K) at 300 K for the conductivity that its lattice would have as a glass, which is roughly the least that it could have.", "In PBE it is a metal, whose electrons carry and scatter heat, so Slack's estimate is left out.", "A strain moves atoms by up to 0.08 Å, so a constant may depend on the strain's size."]}, "run_times": {"this_calculation": ["PBE relaxation in a fixed cell for the elastic constants, 5 runs (8 atoms, 1,575 k-points): from 27 s (4 steps) to 98 s (8 steps) on 16 vCPUs, summing to 5.5 min.", "PBE single point for the elastic constants (8 atoms, 1,575 k-points): 38 s on 4 vCPUs (Intel Xeon).", "Together these used 90 vCPU-minutes."]}}